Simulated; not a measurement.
{"formula": "YFe5P3", "space_group": "Pnma", "property": "magnetic ground state among collinear orders", "method": {"name": "r²SCAN", "program": "dft", "known_error": "On metals of V to Ni other than oxides and halides in our tests, it told rightly whether a magnet has a net moment or is an antiferromagnet in 82 of 96, made strong magnets' net moments 14% too large on average, and gave moments to 13 of 22 that have no magnetic order. Its competing phases and elements may have used one too. Put on one zero, their energies agreed within 0.13 meV per atom in nine of ten, but about one magnetic run in fifty ended in another state."}, "notes": ["The moments are spins alone, and a site's is that within a sphere whose radius is about 0.4 of its atom's shortest bond.", "A label such as Fe1 counts that element's sites, in the structure's order.", "r²SCAN puts the magnetic metals Cr, Fe and Co too low in energy beside many of their compounds, so one that has been made can seem unstable, most of all where that element is among its competing phases.", "r²SCAN can give a metal moments that are too large, or that the real one lacks, and can choose the wrong order."], "caution": "Some of these results are doubtful; see the notes after them.", "structure": {"cell": {"a": 12.294, "b": 3.625, "c": 10.748}, "sites": [["Y", "4c", 0.2078, 0.25, 0.0873], ["Fe", "4c", 0.1829, 0.25, 0.7896], ["Fe", "4c", 0.19, 0.25, 0.3804], ["Fe", "4c", 0.4353, 0.25, 0.9635], ["Fe", "4c", 0.4764, 0.25, 0.2202], ["Fe", "4c", 0.4964, 0.25, 0.5895], ["P", "4c", 0.1157, 0.25, 0.5879], ["P", "4c", 0.3785, 0.25, 0.7629], ["P", "4c", 0.3798, 0.25, 0.4118]], "relaxed_in": "r²SCAN", "starting_structure": "a calculated one from the Open Quantum Materials Database"}, "values": {"magnetic_order": "antiferromagnetic", "kind_of_order_is_decided_in_this_method": true, "net_moment_μB_per_formula_unit": 0.0, "site_moments_μB": {"Fe1": [2.52, -2.52], "Fe2": [2.47, -2.47], "Fe3": [2.25, -2.25], "Fe4": [2.91, -2.91], "Fe5": [2.57, -2.57], "P1": [0.03, -0.03]}, "list_of_orders": [{"order": "the ground state's order (spins opposed in none of the Fe3–Fe3 pairs at 2.54 Å, none of the Fe2–Fe3 pairs at 2.54 Å, none of the Fe1–Fe2 pairs at 2.58 Å, none of the Fe4–Fe5 pairs at 2.75 Å and all of the Fe3–Fe4 pairs at 2.80 Å)", "energy_meV_per_magnetic_atom": -91}, {"order": "spins opposed in none of the Fe3–Fe3 pairs at 2.54 Å, all of the Fe2–Fe3 pairs at 2.54 Å, none of the Fe1–Fe2 pairs at 2.58 Å, none of the Fe4–Fe5 pairs at 2.75 Å and all of the Fe3–Fe4 pairs at 2.80 Å", "energy_meV_per_magnetic_atom": -21}, {"order": "spins opposed in none of the Fe3–Fe3 pairs at 2.54 Å, none of the Fe2–Fe3 pairs at 2.54 Å, none of the Fe1–Fe2 pairs at 2.58 Å, all of the Fe4–Fe5 pairs at 2.75 Å and all of the Fe3–Fe4 pairs at 2.80 Å", "energy_meV_per_magnetic_atom": -14.8}, {"order": "parallel spins", "energy_meV_per_magnetic_atom": 0}, {"order": "spins opposed in all of the Fe3–Fe3 pairs at 2.54 Å, none of the Fe2–Fe3 pairs at 2.54 Å, none of the Fe1–Fe2 pairs at 2.58 Å, all of the Fe4–Fe5 pairs at 2.75 Å and none of the Fe3–Fe4 pairs at 2.80 Å", "energy_meV_per_magnetic_atom": 10.5}]}, "ground_state": {"method": "r²SCAN", "program": "dft", "energy_above_hull_meV_per_atom": 22}, "notes_on_the_results": {"notes": ["By their coarse meshes of k-points, the list's energies can be several meV off.", "Spins are parallel out to 2.77 Å, and opposed in all of the Fe3–Fe4 pairs at 2.80 Å and in all of the Fe2–Fe4 pairs at 2.84 Å.", "This is the lowest state found from 109 collinear starts. The list's distances and energies, per Fe, are from rougher runs with fewer k-points, on one structure close to the final one. With the two compared states relaxed and with the full k-points, this state lies 53 meV per Fe below the state whose large Fe spins are parallel. The list leaves out further states, from +36 up."]}}